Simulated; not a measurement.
{"formula": "CaLaNi2Pt6B2", "space_group": "Cmmm", "property": "orbital make-up of the electronic states", "method": {"name": "r²SCAN, with Löwdin's projections of the states", "program": "our DFT code", "known_error": "In our tests on 61 crystals, our DFT code and VASP agreed within 0.05 eV on a centre and 1 point on a share nine times in ten, but another choice of orbitals often changes a share by 10 to 60% of itself, and typically moves a centre by 0.1 eV, or by 0.3 for an early metal's d and 0.7 for a metal's p."}, "notes": ["Our DFT code projects the states on free atoms' orbitals, made orthogonal by Löwdin's method, and our own script averages over energy, so counts and shares are approximate.", "A shell's centre is the mean energy of the middle 80% of its filled states, over all its element's atoms, and its marks are the means around their 10% and 90% points. Its count includes its share of the bonds, so a formally empty shell has one too.", "Energies are from the Fermi level, and states are counted down to −12 eV, or −17 for La 5d and B 2p. A shell may have gaps between its marks, so its centre is a mean and needn't be a level. Weight in a distant band can pull a mark far out, and the centre too.", "Densities of states are of both spins, and are converged to about 5%, except beside narrow peaks and in dips. Those at the Fermi level are averaged over about 0.1 eV, so beside a steep edge they take in its tail.", "The rest of the states lies in shells that aren't named, such as most elements' outer s, or in no orbital, as between the atoms. Most metals' empty p shells aren't projected on, so their neighbours' counts and shares take in part of that weight.", "The empty d shell of Ca is projected on for the shares, and not for the counts.", "The d shells of Ca and La are wide enough to take in part of the neighbours' states, so their weight in the filled states and at the Fermi level can be too high.", "The f shell of La is empty in the free atom, so its count is mixed in from other states, and its weight in the filled states and at the Fermi level depends much on the projection.", "These states are calculated without spin–orbit coupling, which would split Pt 5d.", "The remaining notes are on the crystal's structure and ground state.", "r²SCAN can give a metal moments that are too large, or that the real one lacks, and can choose the wrong order."], "structure": {"cell": {"a": 5.494, "b": 9.48, "c": 7.242}, "sites": [["Ca", "2a", 0, 0, 0], ["La", "2d", 0, 0, 0.5], ["Ni", "4i", 0, 0.3484, 0], ["Pt", "4l", 0, 0.5, 0.2949], ["Pt", "8m", 0.25, 0.25, 0.2819], ["B", "4j", 0, 0.3287, 0.5]], "relaxed_in": "r²SCAN", "starting_structure": "a calculated one from the Open Quantum Materials Database"}, "values": {"filled_shells": {"La 5d": {"electrons_per_atom": 2.1, "centre_eV": -3.92, "lower_mark_eV": -8.1, "upper_mark_eV": -0.8}, "La 4f": {"electrons_per_atom": 0.2, "centre_eV": -3.03, "lower_mark_eV": -6.0, "upper_mark_eV": -0.7}, "Ni 3d": {"electrons_per_atom": 8.8, "centre_eV": -1.35, "lower_mark_eV": -3.4, "upper_mark_eV": -0.4}, "Pt 5d": {"electrons_per_atom": 8.9, "centre_eV": -4.01, "lower_mark_eV": -6.4, "upper_mark_eV": -1.8}, "B 2p": {"electrons_per_atom": 2.5, "centre_eV": -5.21, "lower_mark_eV": -7.8, "upper_mark_eV": -1.0}}, "states_at_the_fermi_level_per_eV_per_atom": 0.45, "mean_states_per_eV_per_atom_in_ranges_from_the_fermi_level": {"−1.5 to 0 eV": 1.0, "−0.3 to 0 eV": 0.6, "0 to 0.3 eV": 0.46, "0 to 1.5 eV": 0.42}, "shares_at_the_fermi_level_percent": {"Ni 3d": 38, "Pt 5d": 26, "B 2p": 9, "La 5d": 7, "Ca 3d": 2, "La 4f": 1, "the rest": 17}, "states_at_the_fermi_level_per_eV_per_atom_of_its_element": {"Ca 3d": 0.11, "La 5d": 0.35, "La 4f": 0.049, "Ni 3d": 1.02, "Pt 5d": 0.23, "B 2p": 0.24}}, "ground_state": {"method": "r²SCAN", "program": "our DFT code", "energy_above_hull_meV_per_atom": 109, "magnetic_order": "antiferromagnetic"}, "notes_on_the_results": {"notes": ["Within 1.5 eV of the Fermi level the density of states, per eV and atom and averaged over about 0.1 eV, is highest (1.36) at −0.55 eV. It stays above half of that from −1.48 to −0.23 eV. Within 1.5 eV of the Fermi level it is lowest (0.34) at +1.10 eV.", "The remaining notes are on the crystal's structure and ground state.", "The crystal's relaxation began in space group P6/mmm with 12 atoms in the primitive cell, and didn't keep that symmetry.", "Against the structure on which the magnetic orders were first compared, the lowest one's relaxation shifts atoms by up to 0.14 Å."]}, "run_times": {"this_property": ["Our DFT code, r²SCAN single point with density of states, 2 runs (24 atoms, 140 k-points, 756-point k-mesh for the density of states, spin-polarised): 6.0 to 6.2 min each on 16 vCPUs (Intel Xeon).", "Of these, the runs added for the analysis of the shells (methods run: r²SCAN) used 96 vCPU-minutes.", "Of these, the runs added for the analysis of the Fermi level (methods run: r²SCAN) used 98 vCPU-minutes.", "A calculation may also rest on runs that weren't added for it."]}}